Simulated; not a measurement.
{"material": "amorphous Si₀.₈Al₀.₂O₀.₇₆N₀.₇₆ on GaN", "family": "amorphous insulators on GaN and silicon carbide", "design": {"channel": "GaN", "host": "Si", "guest": "Al", "share": 0.2, "nitrogen": 0.5}, "what": "one periodic stack of amorphous Si₀.₈Al₀.₂O₀.₇₆N₀.₇₆ and GaN(0001), with two interfaces", "formula": "Al11Ga120H18N165O46Si44", "method": "Quenched from the melt with the learned potential PET-MAD, and partly relaxed in r²SCAN with the channel's inner planes held. The barriers use this stack's line-up, HSE06 edges for the channel, and dielectric-dependent PBE0 edges for the vibrating glass. The channel is two mirrored halves, whose backs are capped with hydrogen and face each other across a gap.", "check_against_measurements": {"summary": "Barriers for holes were compared with 18 photoemission values from three groups, mostly of simple oxides on GaN. A change of insulator within one group's values was 0.63 eV off, against 1.03 eV for predicting no change, but among the metal oxides alone it was hardly better than predicting no change. Barriers for electrons failed the same check (1.6 eV off, no better than no change), and oxynitrides, the interface's own dipole and the other properties are unchecked.", "properties": {"barrier for holes": {"bar": "missed, with an error in a change of 0.63 eV, where 0.5 was allowed and predicting no change gives 1.03", "least_change_taken_as_resolved": "0.65 eV"}}, "failed": {"barrier for electrons": "an error in a change of 1.63 eV, against a bar of 0.50 and 1.60 for predicting no change"}}, "known_limit": "Against 12 measured cases on GaN and SiC, ten of this method's conduction edges were within about 0.8 eV, as often high as low. MgO's was about 3 eV too low, and that of an oxide of Al and Ti 1.5 eV too high. So a change in the barrier for electrons between insulators was no better than predicting none.", "caveats": ["By our own rule, a cell is partly crystallised if its cations' strongest Bragg peak is over half a perfect crystal's. Glassy ones have 0.15 to 0.4 of it, and some lie between.", "The hybrid's gaps of these glasses can miss those of real films by about 2 eV either way. Silica's is 9.9 eV against a measured 8.9 (Afanas'ev and Stesmans, 2000), and MgO's barriers on GaN are 2.3 eV for holes and 0.1 for electrons, against a measured 1.2 and 2.8 (Supardan and colleagues, 2019)."], "against_photoemission": "This very pair wasn't compared. In the check's SiO₂ on GaN, the barrier for holes is within 0.1 eV of the median of 2 series of measurements (whose values span 1.2 eV). In the check's Si₃N₄ on GaN, the barrier for holes is 0.53 eV above one group's measured value. Nitrogen moves the valence edge, and this design may miss by another amount.", "quench_ps": 13.8, "partly_crystallised": false, "strongest_bragg_peak_of_the_cations": 0.186, "barriers_ev": {"electrons": 3.217, "holes": -0.254}, "r2scan_gap_at_one_k_point_ev": 0.611, "largest_force_left_ev_angstrom": 0.019, "structure_from_learned_potential": {"lattice_angstrom": [[9.567, 5.524, 0.0], [-9.567, 5.524, 0.0], [0.0, 0.0, 47.284]], "sites_fractional": [["Ga", 0.9947, 0.4961, 0.5936], ["Ga", 0.163, 0.8299, 0.592], ["Ga", 0.9971, 0.9899, 0.59], ["Ga", 0.1568, 0.3212, 0.5959], ["Ga", 0.3242, 0.6629, 0.5916], ["Ga", 0.3339, 0.1792, 0.5952], ["Ga", 0.5013, 0.5085, 0.5982], ["Ga", 0.6659, 0.8425, 0.5987], ["Ga", 0.4874, 0.994, 0.5958], ["Ga", 0.6635, 0.335, 0.5881], ["Ga", 0.8291, 0.6648, 0.5911], ["Ga", 0.8304, 0.165, 0.5863], ["N", 0.158, 0.6617, 0.5787], ["N", 0.3286, 0.0051, 0.5807], ["N", 0.1638, 0.1637, 0.5797], ["N", 0.3255, 0.4912, 0.582], ["N", 0.4966, 0.8348, 0.5806], ["N", 0.499, 0.3413, 0.5799], ["N", 0.6655, 0.6752, 0.5808], ["N", 0.8298, 0.9984, 0.5799], ["N", 0.6588, 0.1603, 0.5808], ["N", 0.8318, 0.4976, 0.5778], ["N", 0.9981, 0.8259, 0.5771], ["N", 0.998, 0.3322, 0.5797], ["Ga", 0.1658, 0.6663, 0.5379], ["Ga", 0.3326, 0.0011, 0.539], ["Ga", 0.1674, 0.1672, 0.5385], ["Ga", 0.333, 0.4981, 0.5398], ["Ga", 0.5007, 0.834, 0.5392], ["Ga", 0.4983, 0.3352, 0.5385], ["Ga", 0.6654, 0.6678, 0.5395], ["Ga", 0.8316, 0.9967, 0.5378], ["Ga", 0.6637, 0.1647, 0.5375], ["Ga", 0.8347, 0.5011, 0.5373], ["Ga", 0.0001, 0.8317, 0.537], ["Ga", 0.0024, 0.3354, 0.5378], ["N", 0.0, 0.5, 0.5249], ["N", 0.1667, 0.8333, 0.5249], ["N", 0.0, 0.0, 0.5249], ["N", 0.1667, 0.3333, 0.5249], ["N", 0.3333, 0.6667, 0.5249], ["N", 0.3333, 0.1667, 0.5249], ["N", 0.5, 0.5, 0.5249], ["N", 0.6667, 0.8333, 0.5249], ["N", 0.5, 0.0, 0.5249], ["N", 0.6667, 0.3333, 0.5249], ["N", 0.8333, 0.6667, 0.5249], ["N", 0.8333, 0.1667, 0.5249], ["Ga", 0.0, 0.5, 0.4835], ["Ga", 0.1667, 0.8333, 0.4835], ["Ga", 0.0, 0.0, 0.4835], ["Ga", 0.1667, 0.3333, 0.4835], ["Ga", 0.3333, 0.6667, 0.4835], ["Ga", 0.3333, 0.1667, 0.4835], ["Ga", 0.5, 0.5, 0.4835], ["Ga", 0.6667, 0.8333, 0.4835], ["Ga", 0.5, 0.0, 0.4835], ["Ga", 0.6667, 0.3333, 0.4835], ["Ga", 0.8333, 0.6667, 0.4835], ["Ga", 0.8333, 0.1667, 0.4835], ["N", 0.1667, 0.6667, 0.47], ["N", 0.3333, 1.0, 0.47], ["N", 0.1667, 0.1667, 0.47], ["N", 0.3333, 0.5, 0.47], ["N", 0.5, 0.8333, 0.47], ["N", 0.5, 0.3333, 0.47], ["N", 0.6667, 0.6667, 0.47], ["N", 0.8333, 1.0, 0.47], ["N", 0.6667, 0.1667, 0.47], ["N", 0.8333, 0.5, 0.47], ["N", 0.0, 0.8333, 0.47], ["N", 1.0, 0.3333, 0.47], ["Ga", 0.1667, 0.6667, 0.4286], ["Ga", 0.3333, 1.0, 0.4286], ["Ga", 0.1667, 0.1667, 0.4286], ["Ga", 0.3333, 0.5, 0.4286], ["Ga", 0.5, 0.8333, 0.4286], ["Ga", 0.5, 0.3333, 0.4286], ["Ga", 0.6667, 0.6667, 0.4286], ["Ga", 0.8333, 1.0, 0.4286], ["Ga", 0.6667, 0.1667, 0.4286], ["Ga", 0.8333, 0.5, 0.4286], ["Ga", 0.0, 0.8333, 0.4286], ["Ga", 1.0, 0.3333, 0.4286], ["N", 0.0, 0.5, 0.4151], ["N", 0.1667, 0.8333, 0.4151], ["N", 0.0, 0.0, 0.4151], ["N", 0.1667, 0.3333, 0.4151], ["N", 0.3333, 0.6667, 0.4151], ["N", 0.3333, 0.1667, 0.4151], ["N", 0.5, 0.5, 0.4151], ["N", 0.6667, 0.8333, 0.4151], ["N", 0.5, 0.0, 0.4151], ["N", 0.6667, 0.3333, 0.4151], ["N", 0.8333, 0.6667, 0.4151], ["N", 0.8333, 0.1667, 0.4151], ["Ga", 0.0, 0.5, 0.3737], ["Ga", 0.1667, 0.8333, 0.3737], ["Ga", 0.0, 0.0, 0.3737], ["Ga", 0.1667, 0.3333, 0.3737], ["Ga", 0.3333, 0.6667, 0.3737], ["Ga", 0.3333, 0.1667, 0.3737], ["Ga", 0.5, 0.5, 0.3737], ["Ga", 0.6667, 0.8333, 0.3737], ["Ga", 0.5, 0.0, 0.3737], ["Ga", 0.6667, 0.3333, 0.3737], ["Ga", 0.8333, 0.6667, 0.3737], ["Ga", 0.8333, 0.1667, 0.3737], ["N", 0.1667, 0.6667, 0.3601], ["N", 0.3333, 1.0, 0.3601], ["N", 0.1667, 0.1667, 0.3601], ["N", 0.3333, 0.5, 0.3601], ["N", 0.5, 0.8333, 0.3601], ["N", 0.5, 0.3333, 0.3601], ["N", 0.6667, 0.6667, 0.3601], ["N", 0.8333, 1.0, 0.3601], ["N", 0.6667, 0.1667, 0.3601], ["N", 0.8333, 0.5, 0.3601], ["N", 0.0, 0.8333, 0.3601], ["N", 1.0, 0.3333, 0.3601], ["H", 0.3333, 1.0, 0.3386], ["H", 0.1667, 0.1667, 0.3386], ["H", 0.3333, 0.5, 0.3386], ["H", 0.5, 0.8333, 0.3386], ["H", 0.6667, 0.6667, 0.3386], ["H", 0.6667, 0.1667, 0.3386], ["H", 0.8333, 0.5, 0.3386], ["H", 0.0, 0.8333, 0.3386], ["H", 1.0, 0.3333, 0.3386], ["Ga", 0.0064, 0.511, 0.0049], ["Ga", 0.171, 0.8432, 0.003], ["Ga", 0.9986, 0.9974, 0.9941], ["Ga", 0.1771, 0.3391, 0.0054], ["Ga", 0.3363, 0.6675, 0.9996], ["Ga", 0.3489, 0.1773, 0.9986], ["Ga", 0.5089, 0.51, 0.9984], ["Ga", 0.6725, 0.837, 0.0002], ["Ga", 0.5124, 0.0093, 0.0015], ["Ga", 0.676, 0.3467, 0.999], ["Ga", 0.8363, 0.6726, 0.0031], ["Ga", 0.8498, 0.1776, 0.9989], ["N", 0.1749, 0.6775, 0.0156], ["N", 0.3447, 0.0093, 0.0125], ["N", 0.1701, 0.1656, 0.0105], ["N", 0.3404, 0.5052, 0.0146], ["N", 0.5049, 0.8388, 0.012], ["N", 0.5099, 0.3431, 0.0136], ["N", 0.6679, 0.6713, 0.0153], ["N", 0.8415, 0.0091, 0.0118], ["N", 0.6792, 0.1759, 0.0119], ["N", 0.8383, 0.5063, 0.0161], ["N", 0.005, 0.8438, 0.0142], ["N", 0.0101, 0.342, 0.0137], ["Ga", 0.1685, 0.6685, 0.0561], ["Ga", 0.3352, 0.0018, 0.0551], ["Ga", 0.1663, 0.1638, 0.0542], ["Ga", 0.336, 0.5019, 0.0557], ["Ga", 0.5007, 0.8336, 0.0547], ["Ga", 0.5019, 0.3355, 0.0545], ["Ga", 0.6658, 0.6662, 0.0556], ["Ga", 0.8351, 0.0009, 0.054], ["Ga", 0.6689, 0.169, 0.0546], ["Ga", 0.8326, 0.5005, 0.0563], ["Ga", 0.0001, 0.835, 0.0552], ["Ga", 0.0002, 0.3338, 0.056], ["N", 0.0, 0.5, 0.0685], ["N", 0.1667, 0.8333, 0.0685], ["N", 0.0, 0.0, 0.0685], ["N", 0.1667, 0.3333, 0.0685], ["N", 0.3333, 0.6667, 0.0685], ["N", 0.3333, 0.1667, 0.0685], ["N", 0.5, 0.5, 0.0685], ["N", 0.6667, 0.8333, 0.0685], ["N", 0.5, 0.0, 0.0685], ["N", 0.6667, 0.3333, 0.0685], ["N", 0.8333, 0.6667, 0.0685], ["N", 0.8333, 0.1667, 0.0685], ["Ga", 0.0, 0.5, 0.1099], ["Ga", 0.1667, 0.8333, 0.1099], ["Ga", 0.0, 0.0, 0.1099], ["Ga", 0.1667, 0.3333, 0.1099], ["Ga", 0.3333, 0.6667, 0.1099], ["Ga", 0.3333, 0.1667, 0.1099], ["Ga", 0.5, 0.5, 0.1099], ["Ga", 0.6667, 0.8333, 0.1099], ["Ga", 0.5, 0.0, 0.1099], ["Ga", 0.6667, 0.3333, 0.1099], ["Ga", 0.8333, 0.6667, 0.1099], ["Ga", 0.8333, 0.1667, 0.1099], ["N", 0.1667, 0.6667, 0.1234], ["N", 0.3333, 1.0, 0.1234], ["N", 0.1667, 0.1667, 0.1234], ["N", 0.3333, 0.5, 0.1234], ["N", 0.5, 0.8333, 0.1234], ["N", 0.5, 0.3333, 0.1234], ["N", 0.6667, 0.6667, 0.1234], ["N", 0.8333, 1.0, 0.1234], ["N", 0.6667, 0.1667, 0.1234], ["N", 0.8333, 0.5, 0.1234], ["N", 0.0, 0.8333, 0.1234], ["N", 1.0, 0.3333, 0.1234], ["Ga", 0.1667, 0.6667, 0.1648], ["Ga", 0.3333, 1.0, 0.1648], ["Ga", 0.1667, 0.1667, 0.1648], ["Ga", 0.3333, 0.5, 0.1648], ["Ga", 0.5, 0.8333, 0.1648], ["Ga", 0.5, 0.3333, 0.1648], ["Ga", 0.6667, 0.6667, 0.1648], ["Ga", 0.8333, 1.0, 0.1648], ["Ga", 0.6667, 0.1667, 0.1648], ["Ga", 0.8333, 0.5, 0.1648], ["Ga", 0.0, 0.8333, 0.1648], ["Ga", 1.0, 0.3333, 0.1648], ["N", 0.0, 0.5, 0.1783], ["N", 0.1667, 0.8333, 0.1783], ["N", 0.0, 0.0, 0.1783], ["N", 0.1667, 0.3333, 0.1783], ["N", 0.3333, 0.6667, 0.1783], ["N", 0.3333, 0.1667, 0.1783], ["N", 0.5, 0.5, 0.1783], ["N", 0.6667, 0.8333, 0.1783], ["N", 0.5, 0.0, 0.1783], ["N", 0.6667, 0.3333, 0.1783], ["N", 0.8333, 0.6667, 0.1783], ["N", 0.8333, 0.1667, 0.1783], ["Ga", 0.0, 0.5, 0.2197], ["Ga", 0.1667, 0.8333, 0.2197], ["Ga", 0.0, 0.0, 0.2197], ["Ga", 0.1667, 0.3333, 0.2197], ["Ga", 0.3333, 0.6667, 0.2197], ["Ga", 0.3333, 0.1667, 0.2197], ["Ga", 0.5, 0.5, 0.2197], ["Ga", 0.6667, 0.8333, 0.2197], ["Ga", 0.5, 0.0, 0.2197], ["Ga", 0.6667, 0.3333, 0.2197], ["Ga", 0.8333, 0.6667, 0.2197], ["Ga", 0.8333, 0.1667, 0.2197], ["N", 0.1667, 0.6667, 0.2332], ["N", 0.3333, 1.0, 0.2332], ["N", 0.1667, 0.1667, 0.2332], ["N", 0.3333, 0.5, 0.2332], ["N", 0.5, 0.8333, 0.2332], ["N", 0.5, 0.3333, 0.2332], ["N", 0.6667, 0.6667, 0.2332], ["N", 0.8333, 1.0, 0.2332], ["N", 0.6667, 0.1667, 0.2332], ["N", 0.8333, 0.5, 0.2332], ["N", 0.0, 0.8333, 0.2332], ["N", 1.0, 0.3333, 0.2332], ["H", 0.3333, 1.0, 0.2548], ["H", 0.1667, 0.1667, 0.2548], ["H", 0.3333, 0.5, 0.2548], ["H", 0.5, 0.8333, 0.2548], ["H", 0.6667, 0.6667, 0.2548], ["H", 0.6667, 0.1667, 0.2548], ["H", 0.8333, 0.5, 0.2548], ["H", 0.0, 0.8333, 0.2548], ["H", 1.0, 0.3333, 0.2548], ["O", 0.8235, 0.7459, 0.7314], ["N", 0.1593, 0.8616, 0.8619], ["N", 0.2827, 0.6395, 0.9624], ["N", 0.8257, 0.6649, 0.9637], ["N", 0.4588, 0.9041, 0.8535], ["Si", 0.0489, 0.5688, 0.901], ["O", 0.0278, 0.8564, 0.7708], ["O", 0.0883, 0.4403, 0.7452], ["N", 0.5602, 0.04, 0.7473], ["N", 0.6807, 0.9156, 0.7066], ["N", 0.3726, 0.7854, 0.7221], ["Si", 0.0341, 0.0923, 0.6481], ["N", 0.1459, 0.0072, 0.8105], ["Si", 0.1752, 0.5107, 0.7736], ["O", 0.7255, 0.2673, 0.8568], ["O", 0.0859, 0.0013, 0.7193], ["Si", 0.1676, 0.0074, 0.8757], ["N", 0.6239, 0.8758, 0.6382], ["O", 0.7848, 0.4773, 0.6745], ["Si", 0.214, 0.1489, 0.8337], ["O", 0.9598, 0.3585, 0.6924], ["N", 0.5987, 0.781, 0.7517], ["N", 0.6655, 0.3477, 0.7237], ["Si", 0.8591, 0.5436, 0.9502], ["Al", 0.6664, 0.8281, 0.8908], ["N", 0.1538, 0.1662, 0.7646], ["Si", 0.1831, 0.0434, 0.7749], ["O", 0.7438, 0.7711, 0.6716], ["O", 0.9044, 0.2459, 0.9578], ["N", 0.0465, 0.5737, 0.8651], ["O", 0.8127, 0.9616, 0.8732], ["O", 0.6824, 0.8122, 0.9626], ["Si", 0.4757, 0.0865, 0.7746], ["Si", 0.5231, 0.559, 0.9262], ["O", 0.3274, 0.5103, 0.7163], ["Al", 0.899, 0.2429, 0.6646], ["Si", 0.5653, 0.9867, 0.8235], ["Al", 0.2825, 0.5991, 0.9242], ["O", 0.0756, 0.2432, 0.6322], ["N", 0.606, 0.2589, 0.7734], ["Si", 0.6756, 0.221, 0.7437], ["Al", 0.3468, 0.4771, 0.8166], ["Si", 0.4291, 0.4453, 0.7166], ["O", 0.9481, 0.2358, 0.8532], ["N", 0.4683, 0.487, 0.9599], ["N", 0.7382, 0.3764, 0.9608], ["N", 0.473, 0.6781, 0.678], ["O", 0.0073, 0.5602, 0.9661], ["Si", 0.471, 0.7126, 0.6428], ["Al", 0.1135, 0.5036, 0.8348], ["N", 0.9893, 0.6998, 0.8179], ["Si", 0.5018, 0.6154, 0.7675], ["O", 0.5626, 0.8381, 0.8147], ["Si", 0.7607, 0.25, 0.9463], ["Si", 0.7314, 0.9176, 0.6703], ["Si", 0.5457, 0.8893, 0.7321], ["N", 0.3083, 0.5916, 0.841], ["O", 0.8801, 0.9899, 0.7479], ["N", 0.5314, 0.588, 0.802], ["Si", 0.0774, 0.0873, 0.9298], ["O", 0.0384, 0.2142, 0.7185], ["N", 0.8589, 0.6496, 0.6302], ["N", 0.1954, 0.6446, 0.6861], ["N", 0.316, 0.6805, 0.6307], ["N", 0.4514, 0.0406, 0.6354], ["Si", 0.641, 0.3886, 0.692], ["N", 0.8905, 0.0699, 0.666], ["Si", 0.3407, 0.6461, 0.7], ["Si", 0.3509, 0.2412, 0.665], ["O", 0.1654, 0.8291, 0.963], ["Si", 0.376, 0.3193, 0.9449], ["Si", 0.9873, 0.8459, 0.8063], ["Al", 0.3301, 0.9575, 0.8408], ["Si", 0.5894, 0.1944, 0.6491], ["Al", 0.7829, 0.5947, 0.8952], ["O", 0.602, 0.9197, 0.9097], ["O", 0.3415, 0.5919, 0.7681], ["O", 0.0803, 0.7441, 0.7278], ["Al", 0.6611, 0.7471, 0.8203], ["O", 0.9973, 0.8266, 0.6767], ["O", 0.1994, 0.2358, 0.9457], ["N", 0.182, 0.0987, 0.6657], ["N", 0.9784, 0.4775, 0.6351], ["O", 0.3927, 0.9503, 0.9336], ["N", 0.2659, 0.9291, 0.6884], ["Al", 0.1499, 0.626, 0.6487], ["O", 0.1678, 0.4238, 0.8025], ["O", 0.7278, 0.1102, 0.8192], ["O", 0.8764, 0.6997, 0.8674], ["O", 0.4402, 0.6289, 0.9115], ["N", 0.8531, 0.5697, 0.7674], ["N", 0.1526, 0.8139, 0.6344], ["N", 0.513, 0.2522, 0.6723], ["Al", 0.2242, 0.8976, 0.9258], ["Si", 0.9852, 0.8067, 0.6425], ["Si", 0.8033, 0.7919, 0.9477], ["N", 0.1583, 0.0093, 0.9113], ["O", 0.3594, 0.2755, 0.6309], ["O", 0.5843, 0.7331, 0.8581], ["Si", 0.2996, 0.9334, 0.6525], ["O", 0.3179, 0.0409, 0.7628], ["O", 0.7208, 0.1824, 0.6587], ["Si", 0.221, 0.7776, 0.7088], ["N", 0.7026, 0.6954, 0.9153], ["Si", 0.8319, 0.2625, 0.8342], ["N", 0.9618, 0.9608, 0.9535], ["O", 0.4422, 0.3918, 0.9139], ["Si", 0.5451, 0.0165, 0.9213], ["O", 0.3188, 0.1106, 0.8551], ["O", 0.6843, 0.3468, 0.6281], ["N", 0.8165, 0.2784, 0.912], ["O", 0.1153, 0.6118, 0.7845], ["O", 0.5824, 0.5115, 0.6927], ["N", 0.0908, 0.0937, 0.86], ["O", 0.8391, 0.8346, 0.8124], ["O", 0.6313, 0.0923, 0.9524], ["N", 0.1022, 0.4531, 0.9141], ["N", 0.4441, 0.014, 0.8074], ["Si", 0.9432, 0.7209, 0.7472], ["Si", 0.7548, 0.8523, 0.7331], ["Si", 0.9512, 0.5576, 0.7957], ["N", 0.9983, 0.1571, 0.9082], ["Si", 0.9745, 0.2892, 0.9198], ["O", 0.3431, 0.3133, 0.6952], ["Si", 0.9794, 0.319, 0.7241], ["O", 0.3048, 0.3052, 0.8243], ["N", 0.5245, 0.5851, 0.6351], ["N", 0.9126, 0.5789, 0.9167], ["O", 0.8323, 0.2455, 0.7412], ["N", 0.9248, 0.4152, 0.816], ["Al", 0.6528, 0.433, 0.7578], ["Si", 0.448, 0.7485, 0.8455], ["Si", 0.13, 0.967, 0.6899], ["Si", 0.5937, 0.6288, 0.6682], ["Si", 0.014, 0.7036, 0.8541], ["Si", 0.9539, 0.1092, 0.8723], ["N", 0.5145, 0.485, 0.7478], ["O", 0.3998, 0.2035, 0.9611], ["O", 0.5578, 0.1414, 0.9005], ["N", 0.9837, 0.9467, 0.6281], ["Si", 0.1639, 0.6832, 0.9541], ["N", 0.1884, 0.711, 0.9179], ["Si", 0.0414, 0.0992, 0.7386], ["Si", 0.6934, 0.2841, 0.8891], ["Si", 0.8343, 0.4933, 0.6419], ["O", 0.6721, 0.4162, 0.8906]]}, "structure_after_r2scan": {"lattice_angstrom": [[9.567, 5.524, 0.0], [-9.567, 5.524, 0.0], [0.0, 0.0, 47.284]], "sites_fractional": [["Ga", 0.9964, 0.4961, 0.594], ["Ga", 0.1621, 0.8271, 0.5928], ["Ga", 0.997, 0.9865, 0.5901], ["Ga", 0.1576, 0.3168, 0.5959], ["Ga", 0.3245, 0.6599, 0.5918], ["Ga", 0.3347, 0.1769, 0.5952], ["Ga", 0.5008, 0.505, 0.5984], ["Ga", 0.6658, 0.8405, 0.599], ["Ga", 0.4843, 0.9912, 0.5966], ["Ga", 0.6642, 0.3313, 0.5891], ["Ga", 0.8275, 0.6604, 0.5916], ["Ga", 0.8313, 0.164, 0.5874], ["N", 0.1598, 0.6613, 0.5786], ["N", 0.327, 0.0022, 0.5807], ["N", 0.1641, 0.1597, 0.5793], ["N", 0.3261, 0.488, 0.5817], ["N", 0.4969, 0.8337, 0.5808], ["N", 0.5008, 0.3392, 0.5802], ["N", 0.6649, 0.6727, 0.581], ["N", 0.8302, 0.997, 0.5801], ["N", 0.6582, 0.157, 0.5808], ["N", 0.8311, 0.4941, 0.5779], ["N", 0.9969, 0.8217, 0.5772], ["N", 0.9993, 0.3307, 0.58], ["Ga", 0.1659, 0.6664, 0.5381], ["Ga", 0.3322, 0.0006, 0.5393], ["Ga", 0.1675, 0.1667, 0.5386], ["Ga", 0.3329, 0.4975, 0.5399], ["Ga", 0.5006, 0.8341, 0.5396], ["Ga", 0.4988, 0.3352, 0.5388], ["Ga", 0.6656, 0.6678, 0.5398], ["Ga", 0.8315, 0.9969, 0.5382], ["Ga", 0.6636, 0.1642, 0.5381], ["Ga", 0.8344, 0.5007, 0.5376], ["Ga", 0.0, 0.8311, 0.5373], ["Ga", 0.0024, 0.3352, 0.5383], ["N", 0.0, 0.5, 0.5249], ["N", 0.1667, 0.8333, 0.5249], ["N", 0.0, 0.0, 0.5249], ["N", 0.1667, 0.3333, 0.5249], ["N", 0.3333, 0.6667, 0.5249], ["N", 0.3333, 0.1667, 0.5249], ["N", 0.5, 0.5, 0.5249], ["N", 0.6667, 0.8333, 0.5249], ["N", 0.5, 0.0, 0.5249], ["N", 0.6667, 0.3333, 0.5249], ["N", 0.8333, 0.6667, 0.5249], ["N", 0.8333, 0.1667, 0.5249], ["Ga", 0.0, 0.5, 0.4835], ["Ga", 0.1667, 0.8333, 0.4835], ["Ga", 0.0, 0.0, 0.4835], ["Ga", 0.1667, 0.3333, 0.4835], ["Ga", 0.3333, 0.6667, 0.4835], ["Ga", 0.3333, 0.1667, 0.4835], ["Ga", 0.5, 0.5, 0.4835], ["Ga", 0.6667, 0.8333, 0.4835], ["Ga", 0.5, 0.0, 0.4835], ["Ga", 0.6667, 0.3333, 0.4835], ["Ga", 0.8333, 0.6667, 0.4835], ["Ga", 0.8333, 0.1667, 0.4835], ["N", 0.1667, 0.6667, 0.47], ["N", 0.3333, 1.0, 0.47], ["N", 0.1667, 0.1667, 0.47], ["N", 0.3333, 0.5, 0.47], ["N", 0.5, 0.8333, 0.47], ["N", 0.5, 0.3333, 0.47], ["N", 0.6667, 0.6667, 0.47], ["N", 0.8333, 1.0, 0.47], ["N", 0.6667, 0.1667, 0.47], ["N", 0.8333, 0.5, 0.47], ["N", 0.0, 0.8333, 0.47], ["N", 1.0, 0.3333, 0.47], ["Ga", 0.1667, 0.6667, 0.4286], ["Ga", 0.3333, 1.0, 0.4286], ["Ga", 0.1667, 0.1667, 0.4286], ["Ga", 0.3333, 0.5, 0.4286], ["Ga", 0.5, 0.8333, 0.4286], ["Ga", 0.5, 0.3333, 0.4286], ["Ga", 0.6667, 0.6667, 0.4286], ["Ga", 0.8333, 1.0, 0.4286], ["Ga", 0.6667, 0.1667, 0.4286], ["Ga", 0.8333, 0.5, 0.4286], ["Ga", 0.0, 0.8333, 0.4286], ["Ga", 1.0, 0.3333, 0.4286], ["N", 0.0, 0.5, 0.4151], ["N", 0.1667, 0.8333, 0.4151], ["N", 0.0, 0.0, 0.4151], ["N", 0.1667, 0.3333, 0.4151], ["N", 0.3333, 0.6667, 0.4151], ["N", 0.3333, 0.1667, 0.4151], ["N", 0.5, 0.5, 0.4151], ["N", 0.6667, 0.8333, 0.4151], ["N", 0.5, 0.0, 0.4151], ["N", 0.6667, 0.3333, 0.4151], ["N", 0.8333, 0.6667, 0.4151], ["N", 0.8333, 0.1667, 0.4151], ["Ga", 0.0, 0.5, 0.3737], ["Ga", 0.1667, 0.8333, 0.3737], ["Ga", 0.0, 0.0, 0.3737], ["Ga", 0.1667, 0.3333, 0.3737], ["Ga", 0.3333, 0.6667, 0.3737], ["Ga", 0.3333, 0.1667, 0.3737], ["Ga", 0.5, 0.5, 0.3737], ["Ga", 0.6667, 0.8333, 0.3737], ["Ga", 0.5, 0.0, 0.3737], ["Ga", 0.6667, 0.3333, 0.3737], ["Ga", 0.8333, 0.6667, 0.3737], ["Ga", 0.8333, 0.1667, 0.3737], ["N", 0.1667, 0.6667, 0.3601], ["N", 0.3333, 1.0, 0.3601], ["N", 0.1667, 0.1667, 0.3601], ["N", 0.3333, 0.5, 0.3601], ["N", 0.5, 0.8333, 0.3601], ["N", 0.5, 0.3333, 0.3601], ["N", 0.6667, 0.6667, 0.3601], ["N", 0.8333, 1.0, 0.3601], ["N", 0.6667, 0.1667, 0.3601], ["N", 0.8333, 0.5, 0.3601], ["N", 0.0, 0.8333, 0.3601], ["N", 1.0, 0.3333, 0.3601], ["H", 0.3333, 1.0, 0.3386], ["H", 0.1667, 0.1667, 0.3386], ["H", 0.3333, 0.5, 0.3386], ["H", 0.5, 0.8333, 0.3386], ["H", 0.6667, 0.6667, 0.3386], ["H", 0.6667, 0.1667, 0.3386], ["H", 0.8333, 0.5, 0.3386], ["H", 0.0, 0.8333, 0.3386], ["H", 1.0, 0.3333, 0.3386], ["Ga", 0.0029, 0.5064, 0.005], ["Ga", 0.1688, 0.8393, 0.0022], ["Ga", 0.9935, 0.9914, 0.994], ["Ga", 0.1753, 0.3377, 0.0038], ["Ga", 0.332, 0.6625, 0.9989], ["Ga", 0.3445, 0.1724, 0.9986], ["Ga", 0.5052, 0.505, 0.9982], ["Ga", 0.6681, 0.8322, 0.0001], ["Ga", 0.5121, 0.0078, 0.9978], ["Ga", 0.6722, 0.341, 0.9998], ["Ga", 0.8329, 0.6675, 0.0029], ["Ga", 0.8462, 0.1727, 0.9991], ["N", 0.1713, 0.6738, 0.0155], ["N", 0.3433, 0.0051, 0.012], ["N", 0.1666, 0.1628, 0.0105], ["N", 0.3384, 0.5021, 0.0148], ["N", 0.5009, 0.8363, 0.0113], ["N", 0.5059, 0.3383, 0.0138], ["N", 0.6651, 0.6671, 0.0153], ["N", 0.8376, 0.0038, 0.0121], ["N", 0.6759, 0.171, 0.0123], ["N", 0.8351, 0.5022, 0.0164], ["N", 0.0024, 0.8392, 0.014], ["N", 0.0076, 0.3382, 0.0137], ["Ga", 0.1683, 0.6684, 0.0558], ["Ga", 0.3357, 0.0013, 0.0543], ["Ga", 0.1659, 0.1638, 0.0538], ["Ga", 0.3354, 0.5013, 0.0554], ["Ga", 0.5, 0.834, 0.0539], ["Ga", 0.5013, 0.3351, 0.0545], ["Ga", 0.6653, 0.6658, 0.0554], ["Ga", 0.8345, 0.0002, 0.0539], ["Ga", 0.6677, 0.1674, 0.0542], ["Ga", 0.8322, 0.5001, 0.0563], ["Ga", 0.9999, 0.8346, 0.0549], ["Ga", 0.0003, 0.3332, 0.0557], ["N", 0.0, 0.5, 0.0685], ["N", 0.1667, 0.8333, 0.0685], ["N", 0.0, 0.0, 0.0685], ["N", 0.1667, 0.3333, 0.0685], ["N", 0.3333, 0.6667, 0.0685], ["N", 0.3333, 0.1667, 0.0685], ["N", 0.5, 0.5, 0.0685], ["N", 0.6667, 0.8333, 0.0685], ["N", 0.5, 0.0, 0.0685], ["N", 0.6667, 0.3333, 0.0685], ["N", 0.8333, 0.6667, 0.0685], ["N", 0.8333, 0.1667, 0.0685], ["Ga", 0.0, 0.5, 0.1099], ["Ga", 0.1667, 0.8333, 0.1099], ["Ga", 0.0, 0.0, 0.1099], ["Ga", 0.1667, 0.3333, 0.1099], ["Ga", 0.3333, 0.6667, 0.1099], ["Ga", 0.3333, 0.1667, 0.1099], ["Ga", 0.5, 0.5, 0.1099], ["Ga", 0.6667, 0.8333, 0.1099], ["Ga", 0.5, 0.0, 0.1099], ["Ga", 0.6667, 0.3333, 0.1099], ["Ga", 0.8333, 0.6667, 0.1099], ["Ga", 0.8333, 0.1667, 0.1099], ["N", 0.1667, 0.6667, 0.1234], ["N", 0.3333, 1.0, 0.1234], ["N", 0.1667, 0.1667, 0.1234], ["N", 0.3333, 0.5, 0.1234], ["N", 0.5, 0.8333, 0.1234], ["N", 0.5, 0.3333, 0.1234], ["N", 0.6667, 0.6667, 0.1234], ["N", 0.8333, 1.0, 0.1234], ["N", 0.6667, 0.1667, 0.1234], ["N", 0.8333, 0.5, 0.1234], ["N", 0.0, 0.8333, 0.1234], ["N", 1.0, 0.3333, 0.1234], ["Ga", 0.1667, 0.6667, 0.1648], ["Ga", 0.3333, 1.0, 0.1648], ["Ga", 0.1667, 0.1667, 0.1648], ["Ga", 0.3333, 0.5, 0.1648], ["Ga", 0.5, 0.8333, 0.1648], ["Ga", 0.5, 0.3333, 0.1648], ["Ga", 0.6667, 0.6667, 0.1648], ["Ga", 0.8333, 1.0, 0.1648], ["Ga", 0.6667, 0.1667, 0.1648], ["Ga", 0.8333, 0.5, 0.1648], ["Ga", 0.0, 0.8333, 0.1648], ["Ga", 1.0, 0.3333, 0.1648], ["N", 0.0, 0.5, 0.1783], ["N", 0.1667, 0.8333, 0.1783], ["N", 0.0, 0.0, 0.1783], ["N", 0.1667, 0.3333, 0.1783], ["N", 0.3333, 0.6667, 0.1783], ["N", 0.3333, 0.1667, 0.1783], ["N", 0.5, 0.5, 0.1783], ["N", 0.6667, 0.8333, 0.1783], ["N", 0.5, 0.0, 0.1783], ["N", 0.6667, 0.3333, 0.1783], ["N", 0.8333, 0.6667, 0.1783], ["N", 0.8333, 0.1667, 0.1783], ["Ga", 0.0, 0.5, 0.2197], ["Ga", 0.1667, 0.8333, 0.2197], ["Ga", 0.0, 0.0, 0.2197], ["Ga", 0.1667, 0.3333, 0.2197], ["Ga", 0.3333, 0.6667, 0.2197], ["Ga", 0.3333, 0.1667, 0.2197], ["Ga", 0.5, 0.5, 0.2197], ["Ga", 0.6667, 0.8333, 0.2197], ["Ga", 0.5, 0.0, 0.2197], ["Ga", 0.6667, 0.3333, 0.2197], ["Ga", 0.8333, 0.6667, 0.2197], ["Ga", 0.8333, 0.1667, 0.2197], ["N", 0.1667, 0.6667, 0.2332], ["N", 0.3333, 1.0, 0.2332], ["N", 0.1667, 0.1667, 0.2332], ["N", 0.3333, 0.5, 0.2332], ["N", 0.5, 0.8333, 0.2332], ["N", 0.5, 0.3333, 0.2332], ["N", 0.6667, 0.6667, 0.2332], ["N", 0.8333, 1.0, 0.2332], ["N", 0.6667, 0.1667, 0.2332], ["N", 0.8333, 0.5, 0.2332], ["N", 0.0, 0.8333, 0.2332], ["N", 1.0, 0.3333, 0.2332], ["H", 0.3333, 1.0, 0.2548], ["H", 0.1667, 0.1667, 0.2548], ["H", 0.3333, 0.5, 0.2548], ["H", 0.5, 0.8333, 0.2548], ["H", 0.6667, 0.6667, 0.2548], ["H", 0.6667, 0.1667, 0.2548], ["H", 0.8333, 0.5, 0.2548], ["H", 0.0, 0.8333, 0.2548], ["H", 1.0, 0.3333, 0.2548], ["O", 0.8216, 0.7372, 0.7318], ["N", 0.1516, 0.8471, 0.8636], ["N", 0.2638, 0.6163, 0.9628], ["N", 0.8135, 0.6518, 0.9637], ["N", 0.4531, 0.8913, 0.855], ["Si", 0.0326, 0.5498, 0.9009], ["O", 0.0219, 0.8449, 0.7715], ["O", 0.0853, 0.4416, 0.7467], ["N", 0.555, 0.0274, 0.7488], ["N", 0.6808, 0.9095, 0.7073], ["N", 0.3696, 0.775, 0.7226], ["Si", 0.0336, 0.0813, 0.6475], ["N", 0.1373, 0.9951, 0.8111], ["Si", 0.1735, 0.5057, 0.7753], ["O", 0.7145, 0.2511, 0.8575], ["O", 0.0746, 0.0003, 0.7176], ["Si", 0.1577, 0.9939, 0.8761], ["N", 0.6249, 0.8647, 0.6387], ["O", 0.783, 0.4689, 0.6752], ["Si", 0.2058, 0.1359, 0.8344], ["O", 0.9376, 0.3447, 0.6963], ["N", 0.594, 0.7671, 0.7518], ["N", 0.6599, 0.3347, 0.7248], ["Si", 0.8457, 0.5292, 0.9502], ["Al", 0.6576, 0.8154, 0.8907], ["N", 0.1538, 0.1552, 0.7644], ["Si", 0.1759, 0.0292, 0.7756], ["O", 0.738, 0.754, 0.673], ["O", 0.8863, 0.226, 0.9586], ["N", 0.0335, 0.5576, 0.8653], ["O", 0.8034, 0.9456, 0.8732], ["O", 0.6705, 0.7992, 0.9629], ["Si", 0.4664, 0.0716, 0.7759], ["Si", 0.5092, 0.5458, 0.9262], ["O", 0.3206, 0.4985, 0.7166], ["Al", 0.8679, 0.2004, 0.6753], ["Si", 0.5564, 0.9725, 0.8244], ["Al", 0.263, 0.5774, 0.9242], ["O", 0.0839, 0.2289, 0.6313], ["N", 0.5932, 0.2454, 0.7748], ["Si", 0.6667, 0.2087, 0.7459], ["Al", 0.3402, 0.4649, 0.8179], ["Si", 0.4196, 0.4308, 0.7171], ["O", 0.9347, 0.2189, 0.8542], ["N", 0.4576, 0.4736, 0.9601], ["N", 0.7263, 0.3628, 0.9614], ["N", 0.4685, 0.6665, 0.6785], ["O", 0.9942, 0.5487, 0.9665], ["Si", 0.4685, 0.7023, 0.6434], ["Al", 0.1064, 0.4947, 0.8343], ["N", 0.9791, 0.6875, 0.819], ["Si", 0.4951, 0.6023, 0.7682], ["O", 0.5541, 0.8241, 0.8158], ["Si", 0.7443, 0.2335, 0.9473], ["Si", 0.7284, 0.9002, 0.6712], ["Si", 0.5415, 0.8777, 0.733], ["N", 0.2993, 0.5795, 0.8417], ["O", 0.8751, 0.9788, 0.7497], ["N", 0.5234, 0.574, 0.8025], ["Si", 0.0659, 0.0723, 0.93], ["O", 0.0242, 0.2072, 0.721], ["N", 0.8504, 0.6403, 0.6308], ["N", 0.1916, 0.6351, 0.6865], ["N", 0.3156, 0.6712, 0.6306], ["N", 0.4448, 0.0388, 0.6356], ["Si", 0.6409, 0.3804, 0.6933], ["N", 0.8927, 0.0532, 0.6676], ["Si", 0.3357, 0.6353, 0.7004], ["Si", 0.354, 0.236, 0.6648], ["O", 0.1571, 0.8165, 0.9628], ["Si", 0.3641, 0.3061, 0.9449], ["Si", 0.9791, 0.8338, 0.807], ["Al", 0.3238, 0.944, 0.8425], ["Si", 0.586, 0.1851, 0.6501], ["Al", 0.7684, 0.5771, 0.895], ["O", 0.5993, 0.909, 0.9111], ["O", 0.3381, 0.5872, 0.7687], ["O", 0.0768, 0.7367, 0.7283], ["Al", 0.6524, 0.7327, 0.8207], ["O", 0.9923, 0.8179, 0.6769], ["O", 0.1873, 0.2214, 0.9463], ["N", 0.194, 0.0756, 0.6635], ["N", 0.9845, 0.486, 0.6345], ["O", 0.3788, 0.9272, 0.9329], ["N", 0.2601, 0.918, 0.6896], ["Al", 0.1536, 0.6286, 0.6488], ["O", 0.1628, 0.4118, 0.803], ["O", 0.718, 0.0961, 0.8197], ["O", 0.8673, 0.6872, 0.8684], ["O", 0.4238, 0.6138, 0.9121], ["N", 0.8477, 0.5578, 0.768], ["N", 0.1503, 0.8115, 0.6347], ["N", 0.5138, 0.2489, 0.6727], ["Al", 0.2113, 0.8782, 0.924], ["Si", 0.9802, 0.7961, 0.6428], ["Si", 0.7902, 0.7778, 0.9477], ["N", 0.1474, 0.9952, 0.9119], ["O", 0.3604, 0.2702, 0.6309], ["O", 0.5746, 0.7161, 0.8588], ["Si", 0.2849, 0.9507, 0.6532], ["O", 0.3085, 0.0219, 0.7636], ["O", 0.7075, 0.1617, 0.6621], ["Si", 0.2187, 0.7681, 0.7092], ["N", 0.6889, 0.6799, 0.9157], ["Si", 0.8223, 0.2482, 0.8346], ["N", 0.9498, 0.9473, 0.9537], ["O", 0.4275, 0.3784, 0.9139], ["Si", 0.5324, 0.9992, 0.9213], ["O", 0.3088, 0.0964, 0.8561], ["O", 0.6898, 0.3349, 0.6289], ["N", 0.7969, 0.2563, 0.913], ["O", 0.112, 0.6029, 0.7879], ["O", 0.5758, 0.4979, 0.6937], ["N", 0.0814, 0.08, 0.8605], ["O", 0.8304, 0.8226, 0.8127], ["O", 0.6098, 0.0761, 0.9543], ["N", 0.0832, 0.4328, 0.9145], ["N", 0.4339, 0.9988, 0.8088], ["Si", 0.9384, 0.7088, 0.7478], ["Si", 0.7519, 0.8423, 0.7342], ["Si", 0.9425, 0.5451, 0.7969], ["N", 0.9844, 0.1395, 0.9086], ["Si", 0.9565, 0.269, 0.9197], ["O", 0.3326, 0.3023, 0.6944], ["Si", 0.9697, 0.3149, 0.7281], ["O", 0.2972, 0.2928, 0.8255], ["N", 0.5209, 0.5737, 0.6357], ["N", 0.8964, 0.5594, 0.9168], ["O", 0.8268, 0.2404, 0.7462], ["N", 0.9161, 0.4008, 0.8166], ["Al", 0.6433, 0.4198, 0.7589], ["Si", 0.4397, 0.735, 0.8463], ["Si", 0.1252, 0.9534, 0.6913], ["Si", 0.5868, 0.6138, 0.6691], ["Si", 0.0046, 0.6905, 0.8549], ["Si", 0.9435, 0.0938, 0.8724], ["N", 0.5052, 0.4704, 0.7483], ["O", 0.391, 0.1923, 0.961], ["O", 0.5421, 0.124, 0.9011], ["N", 0.9781, 0.9354, 0.6279], ["Si", 0.1511, 0.6686, 0.9542], ["N", 0.1717, 0.6909, 0.9182], ["Si", 0.0347, 0.0915, 0.7399], ["Si", 0.678, 0.2665, 0.8893], ["Si", 0.8363, 0.4875, 0.6428], ["O", 0.656, 0.3986, 0.8907]]}, "definitions": "The barrier for holes is the channel's valence edge less the insulator's, and that for electrons is the insulator's conduction edge less the channel's. By our own rule, the glass's valence edge passes over one filled level for every 20 anions, which in oxides usually puts it 0.2 to 0.7 eV under the highest, and with nitrogen can put it further. Its conduction edge passes over up to as many empty levels that are spread over fewer than ten atoms.", "run_times": ["r²SCAN and HSE06 on the channel's crystal (4 atoms): 11 s on 16 vCPUs (Intel Xeon).", "melt, quench and vibrations of the glass with PET-MAD, 6 runs (126 atoms): 1,090 to 1,171 s each on 4 vCPUs (Intel Xeon).", "r²SCAN relaxation of the glass in the DFT code, 5 runs (126 atoms): 115 to 308 s each on 16 vCPUs (AMD EPYC, Intel Xeon).", "levels of the glass in the DFT code, once with HSE06 and twice with dielectric-dependent PBE0, 5 runs (126 atoms): 149 to 231 s each on 16 vCPUs (AMD EPYC).", "r²SCAN relaxation of the glass in the DFT code, with no result: 765 s on 16 vCPUs (Intel Xeon).", "melt and quench of the insulator on the channel with PET-MAD, 10 runs (314 atoms): 1,015 to 2,697 s each on 16 vCPUs (AMD EPYC, Intel Xeon).", "r²SCAN relaxation of the stack in the DFT code, 10 runs (404 atoms): 300 to 1,037 s each on 16 vCPUs (AMD EPYC, Intel Xeon)."]}